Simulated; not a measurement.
{"formula": "CaMgSn5", "space_group": "Cmmm", "property": "orbital make-up of the electronic states", "method": {"name": "r²SCAN, with Löwdin's projections of the states", "program": "our DFT code", "known_error": "In our tests on 61 crystals, our DFT code and VASP agreed within 0.05 eV on a centre and 1 point on a share nine times in ten, but another choice of orbitals often changes a share by 10 to 60% of itself, and typically moves a centre by 0.1 eV, or by 0.3 for an early metal's d and 0.7 for a metal's p."}, "notes": ["Our DFT code projects the states on free atoms' orbitals, made orthogonal by Löwdin's method, and our own script averages over energy, so counts and shares are approximate.", "A shell's centre is the mean energy of the middle 80% of its filled states, over all its element's atoms, and its marks are the means around their 10% and 90% points. Its count includes its share of the bonds, so a formally empty shell has one too.", "Energies are from the Fermi level, and states are counted down to −17 eV. A shell may have gaps between its marks, so its centre is a mean and needn't be a level. Weight in a distant band can pull a mark far out, and the centre too.", "Densities of states are of both spins, and are converged to about 5%, except beside narrow peaks and in dips. Those at the Fermi level are averaged over about 0.1 eV, so beside a steep edge they take in its tail.", "The rest of the states lies in shells that aren't named, such as most elements' outer s, or in no orbital, as between the atoms. Most metals' empty p shells aren't projected on, so their neighbours' counts and shares take in part of that weight.", "The empty d shell of Ca is projected on for the shares, and not for the counts.", "The d shell of Ca is wide enough to take in part of the neighbours' states, so its weight at the Fermi level can be too high.", "These states are calculated without spin–orbit coupling, which would split Sn 5p.", "The remaining notes are on the crystal's structure and ground state.", "r²SCAN puts grey tin, the reference for Sn, about 0.1 eV per atom too far below white tin, the metal (against the real difference in Mehl et al., arXiv:2010.07168). So a metal's formation energy can be about 0.1 eV too high for each Sn atom, as our fit to measured intermetallics also finds, with a wide scatter. That changes its energy above the hull only where elemental Sn is a competing phase."], "structure": {"cell": {"a": 6.31, "b": 9.628, "c": 6.424}, "sites": [["Ca", "2a", 0, 0, 0], ["Mg", "2c", 0.5, 0, 0.5], ["Sn", "2b", 0.5, 0, 0], ["Sn", "8m", 0.25, 0.25, 0.2674]], "relaxed_in": "r²SCAN", "starting_structure": "a calculated one from the Alexandria database"}, "values": {"filled_shells": {"Sn 5s": {"electrons_per_atom": 1.6, "centre_eV": -6.92, "lower_mark_eV": -9.8, "upper_mark_eV": -2.2}, "Sn 5p": {"electrons_per_atom": 2.8, "centre_eV": -2.82, "lower_mark_eV": -7.5, "upper_mark_eV": -0.6}}, "states_at_the_fermi_level_per_eV_per_atom": 0.45, "mean_states_per_eV_per_atom_in_ranges_from_the_fermi_level": {"−1.5 to 0 eV": 0.49, "−0.3 to 0 eV": 0.48, "0 to 0.3 eV": 0.41, "0 to 1.5 eV": 0.46}, "shares_at_the_fermi_level_percent": {"Sn 5p": 68, "Sn 5s": 13, "Ca 3d": 11, "the rest": 8}, "states_at_the_fermi_level_per_eV_per_atom_of_its_element": {"Ca 3d": 0.33, "Sn 5s": 0.08, "Sn 5p": 0.43}}, "ground_state": {"method": "r²SCAN", "program": "our DFT code", "energy_above_hull_meV_per_atom": 160, "magnetic_order": "none"}, "notes_on_the_results": {"notes": ["Within 1.5 eV of the Fermi level the density of states, per eV and atom and averaged over about 0.1 eV, is highest (0.59) at −1.00 eV. Within 1.5 eV of the Fermi level it is lowest (0.39) at −0.55 eV."]}, "run_times": {"this_property": ["Our DFT code, r²SCAN single point with density of states, 2 runs (7 atoms, 294 k-points, 1,690-point k-mesh for the density of states): 13 to 31 s each on 16 vCPUs.", "Of these, the runs added for the analysis of the shells (methods run: r²SCAN) used 8.3 vCPU-minutes.", "Of these, the runs added for the analysis of the Fermi level (methods run: r²SCAN) used 3.5 vCPU-minutes.", "A calculation may also rest on runs that weren't added for it."]}}